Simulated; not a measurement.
{"formula": "Pd4Cu3Bi", "space_group": "P4/mmm", "property": "orbital make-up of the electronic states", "method": {"name": "r²SCAN, with Löwdin's projections of the states", "program": "our DFT code", "known_error": "In our tests on 61 crystals, our DFT code and VASP agreed within 0.05 eV on a centre and 1 point on a share nine times in ten, but another choice of orbitals often changes a share by 10 to 60% of itself, and typically moves a centre by 0.1 eV, or by 0.3 for an early metal's d and 0.7 for a metal's p."}, "notes": ["Our DFT code projects the states on free atoms' orbitals, made orthogonal by Löwdin's method, and our own script averages over energy, so counts and shares are approximate.", "A shell's centre is the mean energy of the middle 80% of its filled states, over all its element's atoms, and its marks are the means around their 10% and 90% points. Its count includes its share of the bonds, so a formally empty shell has one too.", "Energies are from the Fermi level, and states are counted down to −12 eV, or −17 for Bi 6s and Bi 6p. A shell may have gaps between its marks, so its centre is a mean and needn't be a level. Weight in a distant band can pull a mark far out, and the centre too.", "Densities of states are of both spins, and are converged to about 5%, except beside narrow peaks and in dips. Those at the Fermi level are averaged over about 0.1 eV, so beside a steep edge they take in its tail.", "The rest of the states lies in shells that aren't named, such as most elements' outer s, or in no orbital, as between the atoms. Most metals' empty p shells aren't projected on, so their neighbours' counts and shares take in part of that weight.", "These states are calculated without spin–orbit coupling, which would split Bi 6p."], "structure": {"cell": {"a": 4.089, "c": 7.101}, "sites": [["Pd", "4i", 0, 0.5, 0.2289], ["Cu", "1a", 0, 0, 0], ["Cu", "1b", 0, 0, 0.5], ["Cu", "1c", 0.5, 0.5, 0], ["Bi", "1d", 0.5, 0.5, 0.5]], "relaxed_in": "r²SCAN", "starting_structure": "a calculated one from the Alexandria database"}, "values": {"filled_shells": {"Pd 4d": {"electrons_per_atom": 9.4, "centre_eV": -2.94, "lower_mark_eV": -4.8, "upper_mark_eV": -1.1}, "Cu 3d": {"electrons_per_atom": 9.8, "centre_eV": -2.33, "lower_mark_eV": -3.9, "upper_mark_eV": -1.1}, "Bi 6s": {"electrons_per_atom": 1.7, "centre_eV": -11.57, "lower_mark_eV": -12.8, "upper_mark_eV": -2.9}, "Bi 6p": {"electrons_per_atom": 3.2, "centre_eV": -4.56, "lower_mark_eV": -6.5, "upper_mark_eV": -1.0}}, "states_at_the_fermi_level_per_eV_per_atom": 0.34, "mean_states_per_eV_per_atom_in_ranges_from_the_fermi_level": {"−1.5 to 0 eV": 1.2, "−0.3 to 0 eV": 0.35, "0 to 0.3 eV": 0.29, "0 to 1.5 eV": 0.33}, "shares_at_the_fermi_level_percent": {"Pd 4d": 40, "Bi 6p": 18, "Cu 3d": 14, "Bi 6s": 4, "the rest": 24}, "states_at_the_fermi_level_per_eV_per_atom_of_its_element": {"Pd 4d": 0.28, "Cu 3d": 0.12, "Bi 6s": 0.11, "Bi 6p": 0.51}}, "ground_state": {"method": "r²SCAN", "program": "our DFT code", "energy_above_hull_meV_per_atom": 35, "magnetic_order": "none"}, "notes_on_the_results": {"notes": ["Within 1.5 eV of the Fermi level the density of states, per eV and atom and averaged over about 0.1 eV, is highest (2.45) at the lower end of that range. Within 1.5 eV of the Fermi level it is lowest (0.28) at +0.15 eV."]}, "run_times": {"this_property": ["Our DFT code, r²SCAN single point with density of states (8 atoms, 405 k-points, 2,560-point k-mesh for the density of states): 16 s on 16 vCPUs (AMD EPYC)."]}}